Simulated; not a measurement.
{"formula": "EuWF6", "space_group": "C2/m", "property": "relaxed structure and formation energy", "method": {"name": "r²SCAN+U (U = 3 eV on W)", "program": "dft", "known_error": "On oxides and halides with a U in our tests, it missed measured formation enthalpies by 0.03 eV per atom and volumes by 1% on average. Its competing phases and elements may have used any of our builds. Put on one zero, their energies agreed within 0.13 meV per atom in nine of ten, but about one magnetic run in fifty ended in another state."}, "notes": ["A learned potential took the relaxation's first steps, and DFT finished it. No distortion of lower symmetry was looked for, except any that an order of spins or orbitals brings, so the crystal may be unstable against one.", "The values with spin–orbit coupling rest on a further run, with no atom moved and the spins started along c. All the others leave it out.", "The hull is built from a list of measured and predicted phases of these elements, in the same method. Most of those were relaxed by a learned potential and then loosely by DFT, which in a few left the potential's cell as it was.", "The energies of the metals with a U, and of O₂, F₂ and Cl₂, each have a shift that is fitted to measured formation enthalpies.", "In our tests on fluorides of Cr and Co, the method favoured the metal's higher valence by about 0.2 eV per metal atom, which bears on the energy above the hull.", "A label such as F1 counts that element's sites, in the structure's order.", "The formation energy is relative to distorted bcc Eu (antiferromagnetic in r²SCAN), W's fitted energy and F₂'s fitted energy.", "r²SCAN can make the volume of a compound of divalent Eu 5% too small.", "The formation energy isn't corrected for spin–orbit coupling.", "The magnetic orders were compared without spin–orbit coupling, which is strong on W, and can change which is lowest.", "r²SCAN+U can choose the wrong magnetic order, or give one to a crystal that really has none.", "With a U, an order of the d orbitals can distort a crystal far more than it really does."], "caution": "Some of these results are doubtful; see the notes after them.", "values": {"formation_energy_eV_per_atom": -3.254, "energy_above_hull_meV_per_atom": 46, "band_gap_eV": 0.0, "states_at_fermi_level_per_eV_per_atom": 0.78, "unenhanced_sommerfeld_coefficient_mJ_per_K2_per_mol_of_atoms": 1.83, "density_g_per_cm3": 4.63, "volume_Å3_per_atom": 20.18, "magnetic_order": "antiferromagnetic", "kind_of_order_is_decided_in_this_method": true, "net_moment_μB_per_formula_unit": 0.0, "band_gap_with_spin_orbit_eV": 0.0, "states_at_fermi_level_with_spin_orbit_per_eV_per_atom": 0.86, "dimensions_of_bonding": 3, "is_polar": false, "nearest_neighbours_Å": {"W–F": 1.99, "Eu–F": 2.32}, "neighbours": {"Eu": "6 F (2 at 2.32 and 4 at 2.35 Å) [EuF₆ octahedron]", "W": "6 F (4 at 1.99 and 2 at 2.04 Å) [WF₆ octahedron]", "F1": "1 W at 2.04 Å and 1 Eu at 2.32 Å", "F2": "1 W at 1.99 Å and 1 Eu at 2.35 Å"}, "lowest_mixture_of_other_formulas": [{"formula": "Eu2F5", "space_group": "C2/c", "share_of_atoms": 0.438, "formation_energy_eV_per_atom": -4.231, "structure_is_from": "our own calculations"}, {"formula": "WF3", "space_group": "R-3c", "share_of_atoms": 0.417, "formation_energy_eV_per_atom": -2.493, "structure_is_from": "our own calculations"}, {"formula": "WF6", "space_group": "Pnma", "share_of_atoms": 0.146, "formation_energy_eV_per_atom": -2.807, "structure_is_from": "the Materials Project"}], "energy_above_that_mixture_meV_per_atom": 46}, "structure": {"cell": {"a": 10.576, "b": 6.114, "c": 6.11, "beta": 125.19}, "sites": [["Eu", "2a", 0, 0, 0], ["W", "2d", 0, 0.5, 0.5], ["F", "4i", 0.2662, 0, 0.3126], ["F", "8j", 0.0243, 0.2691, 0.7521]], "relaxed_in": "r²SCAN+U (U = 3 eV on W)", "before_relaxation": {"source": "a calculated one, made by putting other elements into a structure from the Materials Project or the Crystallography Open Database and relaxing it with the learned potential PET-OMat", "space_group": "Fm-3m", "cell": {"a": 8.858}, "sites": [["Eu", "4a", 0, 0, 0], ["W", "4b", 0.5, 0.5, 0.5], ["F", "24e", 0.2702, 0, 0]]}}, "notes_on_the_results": {"notes": ["The states at the Fermi level are averaged over about 0.1 eV. Its bands overlap so little that this average may be what gives it most of them, so they and the Sommerfeld coefficient are only rough.", "The crystal's relaxation began in space group Fm-3m with 8 atoms in the primitive cell, and didn't keep that symmetry.", "Through its 6 F, Eu shares corners with 6 W. Through its 6 F, W shares corners with 6 Eu.", "Another structure of this formula, one built by analogy with a form of CaWF₆, in space group R-3, lies 1 meV per atom above the crystal, which counts as a tie, and has nearly the same volume.", "Occupations of the d shells' natural orbitals, out of 1 for each spin, with U = 3 eV on W: W, majority 0.98 × 2, 0.50, 0.25, 0.24 and minority 0.23, 0.22, 0.12, 0.11 × 2.", "The electrons with a U may settle in several states, and this is the lowest that a search found in this cell. The orbitals with a U have less symmetry than the starting structure, and the atoms were free to follow.", "Any gap is under 0.05 eV, as the valence and conduction bands touch or nearly do. r²SCAN puts europium's filled 4f states too high, which often closes a gap. In that functional the crystal's electrons nearly fill whole bands, so the real one may well be a semiconductor."]}, "run_times": {"relaxation_and_ground_state": ["r²SCAN+U single point, 7 runs (8 atoms, spin-polarised): from 12 s (4×4×4 k-mesh) to 98 s (60 k-points) on 4 vCPUs, summing to 5.4 min.", "r²SCAN+U search for the lowest filling of the orbitals, 4 runs (spin-polarised, light settings): from 52 s (16 atoms, 8 k-points) to 4.5 min (8 atoms, 16 k-points) on 4 vCPUs (Intel Xeon), summing to 11 min.", "r²SCAN+U single point, 15 runs (spin-polarised): from 10 s (8 atoms, 4×4×4 k-mesh) to 29 s (8 atoms, 60 k-points) on 4 vCPUs (Intel Xeon), summing to 4.4 min.", "r²SCAN+U single point, 7 runs (spin-polarised): from 11 s (16 atoms, 108 k-points, light settings) to 54 s (32 atoms, 54 k-points, light settings) on 16 vCPUs, summing to 2.9 min.", "r²SCAN+U relaxation (8 atoms, 6×6×6 k-mesh, spin-polarised, 5 steps): 46 s on 4 vCPUs (Intel Xeon).", "r²SCAN+U relaxation, 5 runs (spin-polarised): from 16 s (8 atoms, 8×8×8 k-mesh, 2 steps) to 94 s (16 atoms, 108 k-points, 21 steps) on 16 vCPUs (Intel Xeon), summing to 4.3 min.", "r²SCAN+U single point with band energies (16 atoms, 256 k-points, bands at 209 k-points, spin-polarised): 39 s on 16 vCPUs (Intel Xeon).", "r²SCAN+U single point with density of states (16 atoms, 60 k-points, 480-point k-mesh for the density of states, spin-polarised): 22 s on 16 vCPUs (Intel Xeon).", "r²SCAN+U+SOC single point with density of states (16 atoms, 60 k-points, 480-point k-mesh for the density of states): 2.0 min on 16 vCPUs (Intel Xeon).", "Together these used 4.2 vCPU-hours."]}}